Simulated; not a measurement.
{"film": "amorphous Ga–Zn oxide (Ga:Zn = 1:5)", "defect": "one H in an oxygen vacancy", "method": "Plane-wave PAW DFT in VASP 6.6.1, with the potentials In_d, Ga_d_GW, Zn, O and H, at 450 eV, in a periodic amorphous cell of about 72 metal atoms, made self-consistent at the one k-point (¼, ¼, ¼). Each run begins with a rough one in PBEsol, which in a charged cell gives a BRMIX warning, as it starts from neutral atoms. Every run is a single point at a structure that r²SCAN relaxed in our DFT code, in a cell that a learned potential had quenched. A defect's structure is a minimum from a search about one site. It needn't be the lowest there, nor its charge the stable one. The cell has one defect for about 100 O, and a uniform background cancels any charge. Its O are matched to the perfect film's by the least movement, which also names any vacant site, and a distance from the defect is from the nearest of that site and its H. r²SCAN and LAK are meta-GGAs, and HSE06 is a screened hybrid. A quadrupole coupling, as NMR sees it, is C_Q = eQV_zz/h, where V_zz is the largest principal value in size of the electric field gradient at the nucleus, with the atoms at rest and no spin. η is that tensor's asymmetry, from 0 to 1, and near 1 the sign of C_Q means little. Q is 2.85783 for ²H, −25.58 for ¹⁷O, 772 for ¹¹⁵In, 107 for ⁷¹Ga and 122 for ⁶⁷Zn, in mb (Pyykkö, Mol. Phys. 116, 1328, 2018), the last good to 8%. The cores are frozen, so their polarisation is left out. The atoms described are any H, any hydroxyl's O, the nearest metal to any H on metal and, where electrons are trapped, the nearby metal or pair of metals whose spheres gain most s electrons in r²SCAN. Beside an H, those must also match the metals that hold the electrons in our DFT code. If that leaves no O or no metal, the most changed one is added, which is that within 4 Å whose 1s level the defect moves most, up or down. In, Ga and Zn count as bonded to O within 2.65, 2.35 and 2.5 Å, and to H within 2.45, 2.2 and 2.25, and H to O within 1.3.", "film's_making": "The film is modelled by 7 cubic, periodic and stoichiometric cells of 150 atoms, with no surface and no hydrogen of their own. A learned potential cooled each from a melt, at 30 K/ps from 1,900 to 700 K, at no pressure. Most compositions were cooled more slowly, but those like this one then tend to crystallise. 1 more of this film's cells was dropped for beginning to crystallise. r²SCAN relaxed the cells to zero pressure, though a cube keeps a shear stress of about 1 GPa, and aged them: it put a vacancy (neutral, and +2) or a proton at each O, or a hydride beside each metal atom, relaxed, undid that and relaxed again, and kept any form that was over 0.04 eV lower with no O–O or metal–metal bond. A wider search can still find lower ones. A sputtered or ALD film isn't made so, and its structure may differ.", "known_errors": "Against PySCF's r²SCAN with all electrons in 11 small molecules, the gradients at In, Ga and Zn were on average 10 to 12% too small with the usual potentials, and 2 to 4% with semicore ones, which free the next s and p shells. With either they were about 4% too small at O, and 3% too large at H. In four cells of amorphous InGaZnO₄, semicore potentials raised In's by 10%, Ga's by 9% and Zn's by 4%. No value here is corrected for that. In five defects' cells with the usual potentials, a cutoff of 600 eV or four k-points moved an element's in r²SCAN by under 1% on average. No larger cell was tried, and no second code has repeated a film.", "lab_check": "Against seven measured couplings of Zn, Ga and O in crystalline oxides and hydroxides, r²SCAN's median miss was 20%, which misses our bar of 15%, LAK's 20% and HSE06's 18%. r²SCAN's were 20 to 26% too small at three Ga, 43% at the one Zn, and up to 17% too large at three O. With semicore potentials, which we tried afterwards, its median miss was 18%. We found none at In or H, or in a film.", "series": "Quadrupole couplings: single H atoms in oxygen vacancies in amorphous Ga–Zn oxide (Ga:Zn = 1:5)", "cell": {"name": "cell 7, site 147", "atoms_with_no_defect": "Ga12 Zn60 O78", "side_Å": 12.29, "film's_density_g/cm³": 5.27}, "charge": "−1", "hydrogen_is": "H on metal", "metals_about_the_vacant_site_in_the_perfect_film": "Zn4", "atoms_within_4_Å_of_the_defect_or_described_below,_by_their_numbers_in_this_cell,_xyz_in_Å": "the vacant site: -0.68 0.57 0.04; H 149: 0.00 0.00 0.00; Zn 35: -0.04 -0.87 -1.38; Zn 68: 1.04 0.03 1.28; Zn 61: -1.16 2.10 -0.98; Zn 46: -2.48 0.84 0.89; O 142: -0.09 -0.83 2.62; O 102: 1.80 -0.99 -1.95; O 128: -2.77 -1.16 1.04; O 109: 1.67 1.89 1.60; O 112: -1.14 -2.49 -1.29; O 73: 0.42 2.07 -2.37; O 147: -1.08 -0.22 -2.97; O 85: 2.98 -0.49 0.87; Zn 64: -1.41 -2.17 1.97; O 93: -2.14 1.46 2.81; O 135: -0.72 3.93 -0.35; Ga 4: 3.20 -1.19 -0.81; Zn 38: -2.94 -2.04 -0.68; O 101: -2.68 2.39 -2.32; Zn 71: 0.90 3.72 0.82; Zn 34: -2.93 0.52 -2.79; Zn 55: -4.01 2.17 -0.78; Zn 47: -0.88 0.41 3.86; Ga 9: 0.01 1.01 -3.80; Zn 49: -1.37 3.22 2.95; O 79: -4.61 0.79 0.78", "about_this_form": ["In r²SCAN this form's highest filled level lies over the conduction edge or within 0.3 eV of it, so in a larger cell the band may take its electrons.", "Its H is bonded as at charge +1, and metals nearby trap the two further electrons. Except in Ga-rich films with no In, such forms nearly always lie over their site's form at +1 in HSE06, even with the Fermi level at the conduction edge."], "nuclei": [{"nucleus": "²H of atom 149", "is": "an H on metal", "neighbours_(and_how_many_O_each_metal_has)": "Zn at 1.63 Å (3 O), Zn at 1.65 Å (3 O); nearest O at 2.75 and 2.83 Å", "C_Q_MHz": {"r²SCAN": 0.081, "LAK": 0.083, "HSE06": 0.084}, "η": {"r²SCAN": 0.25, "LAK": 0.25, "HSE06": 0.25}}, {"nucleus": "¹⁷O of atom 101", "is": "the most changed O within 4 Å", "neighbours_(and_how_many_O_each_metal_has)": "Zn at 1.92 Å (4 O), Zn at 1.95 Å (4 O), Zn at 2.05 Å (3 O), Zn at 2.05 Å (4 O)", "from_the_defect_Å": 3.59, "in_the_perfect_film": "Zn at 1.96 Å (4 O), Zn at 1.99 Å (4 O), Zn at 2.00 Å (4 O), Zn at 2.03 Å (4 O)", "moved_from_there_Å": 0.29, "in_the_perfect_film_in_r²SCAN": {"C_Q_MHz": -2.59, "η": 0.45}, "C_Q_MHz": {"r²SCAN": -2.71, "LAK": -2.56, "HSE06": -2.78}, "η": {"r²SCAN": 0.56, "LAK": 0.56, "HSE06": 0.61}}, {"nucleus": "⁶⁷Zn of atom 35", "is": "the nearest metal to an H on metal", "neighbours": "O at 1.92, 1.97 and 2.01 Å; H at 1.63 Å; nearest metal Zn at 2.93 Å", "from_the_defect_Å": 1.63, "in_the_perfect_film": "O at 1.94, 1.96, 2.00 and 2.00 Å; nearest metal Zn at 2.93 Å", "moved_from_there_Å": 0.19, "in_the_perfect_film_in_r²SCAN": {"C_Q_MHz": 10.0, "η": 0.46}, "C_Q_MHz": {"r²SCAN": 13.4, "LAK": 13.9, "HSE06": 14.0}, "η": {"r²SCAN": 0.84, "LAK": 0.79, "HSE06": 0.8}}, {"nucleus": "⁶⁷Zn of atom 46", "is": "a metal with a share of the trapped electrons", "neighbours": "O at 2.03, 2.04 and 2.13 Å; nearest metal Zn at 2.61 Å", "from_the_defect_Å": 2.01, "in_the_perfect_film": "O at 1.97, 1.97, 2.02 and 2.02 Å; nearest metal Zn at 3.02 Å", "moved_from_there_Å": 0.38, "s_electrons_gained_in_r²SCAN": 0.1, "in_the_perfect_film_in_r²SCAN": {"C_Q_MHz": 19.4, "η": 0.28}, "C_Q_MHz": {"r²SCAN": 16.6, "LAK": 17.5, "HSE06": 17.7}, "η": {"r²SCAN": 0.75, "LAK": 0.81, "HSE06": 0.84}}, {"nucleus": "⁶⁷Zn of atom 61", "is": "a metal with a share of the trapped electrons", "neighbours": "O at 1.99, 2.05 and 2.10 Å; nearest metal Zn at 2.61 Å", "from_the_defect_Å": 1.9, "in_the_perfect_film": "O at 1.95, 1.96, 1.96 and 2.03 Å; nearest metal Zn at 2.97 Å", "moved_from_there_Å": 0.44, "s_electrons_gained_in_r²SCAN": 0.05, "in_the_perfect_film_in_r²SCAN": {"C_Q_MHz": 11.4, "η": 0.66}, "C_Q_MHz": {"r²SCAN": 10.9, "LAK": 11.7, "HSE06": 11.8}, "η": {"r²SCAN": 0.78, "LAK": 0.85, "HSE06": 0.85}}], "other_atoms_within_4_Å": {"columns": "the atom (and its neighbours), its distance from the defect in Å, C_Q in MHz in the perfect film in r²SCAN, the same here in r²SCAN, LAK and HSE06, and η here in r²SCAN", "rows": ["Zn 68 (3 O and 1 H, was 4 O) 1.65 21.4 14.5 14.9 15.1 0.99", "O 142 (Zn4) 2.75 2.11 1.66 1.60 1.72 0.87", "O 102 (GaZn2) 2.83 5.00 4.50 4.06 4.71 0.82", "O 128 (Zn4) 2.89 1.06 0.67 0.71 0.66 0.26", "O 109 (Zn4) 2.99 1.75 2.03 1.93 2.11 0.53", "O 112 (Zn4) 3.03 1.14 1.15 1.15 1.18 0.09", "O 73 (GaZn2) 3.04 5.26 5.36 5.07 5.50 0.18", "O 147 (GaZn2) 3.14 3.46 3.55 3.41 3.64 0.41", "O 85 (GaZn3) 3.14 2.45 2.36 2.14 2.48 0.55", "Zn 64 (4 O) 3.25 13.2 16.3 16.6 16.6 0.23", "O 93 (Zn4) 3.25 -1.27 -1.10 -1.08 -1.17 0.63", "O 135 (Zn4) 3.39 -1.64 2.21 -2.10 -2.27 0.99", "Ga 4 (4 O) 3.51 12.9 -11.6 -11.6 -12.2 0.96", "Zn 38 (4 O) 3.53 8.8 9.9 10.1 10.2 0.70", "Zn 71 (4 O) 3.61 25.7 25.7 26.2 26.3 0.85", "Zn 34 (4 O) 3.61 16.4 18.2 18.5 18.3 0.77", "Zn 55 (4 O) 3.79 15.6 -10.8 -10.8 -10.8 0.78", "Zn 47 (4 O) 3.83 -9.4 11.3 11.5 11.7 0.41", "Ga 9 (4 O) 3.93 9.4 12.7 12.7 13.3 0.57", "Zn 49 (4 O) 4.00 -22.0 -22.4 -22.7 -23.5 0.77", "O 79 (Zn5, was Zn4) 4.00 -4.41 -3.26 -3.09 -3.23 0.16"]}, "run_times": ["r²SCAN ground state, with core levels and field gradients, in VASP, 2 runs (150 atoms): 501 to 534 s each on 16 vCPUs (AMD EPYC, Intel Xeon).", "LAK ground state, with core levels and field gradients, in VASP (150 atoms): 293 s on 16 vCPUs (AMD EPYC).", "HSE06 ground state, with core levels and field gradients, in VASP (150 atoms): 2,377 s on 16 vCPUs (AMD EPYC)."]}